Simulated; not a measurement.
{"formula": "SrMgBiI", "space_group": "R-3m", "property": "spin–orbit splittings at the band edges", "method": {"name": "r²SCAN with spin–orbit coupling", "program": "dft", "known_error": "In our tests on 11 semiconductors with no atom heavier than tellurium, r²SCAN's split-off energies were typically 5% under the measured ones (in Carrier and Wei, arXiv:cond-mat/0403409), while its gaps are usually too narrow, and its spin splittings have had only one test against measurement (Sakano et al., arXiv:1205.3005)."}, "notes": ["The bands, and so the gap, were made self-consistent with spin–orbit coupling, with no atom moved.", "The crystal has an inversion, which with time reversal keeps every level twofold, so no band's spins are split.", "Coordinates of k are in the reciprocal axes of the conventional cell.", "The remaining notes are on the crystal's structure and ground state.", "Without spin–orbit coupling, the gap in r²SCAN+rVV10 of a compound of Pb, Bi or Po can be far wider than the real one, as it is in PbTe and Bi₂Te₃.", "With spin–orbit coupling a gap in r²SCAN+rVV10 is usually too narrow, so it needn't be nearer the real one than the gap without."], "values": {"r²SCAN_gap_without_the_coupling_eV": 1.71, "r²SCAN_gap_with_the_coupling_eV": 1.15, "valence_top_at": "Γ", "conduction_bottom_at": "zone-boundary point k = (0, 0.5, 1)", "valence_spin_splitting_meV": 0, "valence_spin_splitting_coefficient_α_eV_Å": 0, "conduction_spin_splitting_meV": 0, "conduction_spin_splitting_coefficient_α_eV_Å": 0}, "structure": {"cell": {"a": 4.785, "c": 44.535}, "sites": [["Sr", "6c", 0, 0, 0.0897], ["Mg", "6c", 0, 0, 0.311], ["Bi", "6c", 0, 0, 0.3774], ["I", "6c", 0, 0, 0.2039]], "relaxed_in": "r²SCAN+rVV10", "starting_structure": "a calculated one from the Alexandria database"}, "ground_state": {"method": "r²SCAN+rVV10", "program": "dft", "energy_above_hull_meV_per_atom": 9, "magnetic_order": "none"}, "notes_on_the_results": {"notes": ["Without the coupling, neither edge is a threefold level that lies clear of the other bands, so no split-off energy is given."]}, "run_times": {"this_property": ["r²SCAN single point, 2 runs (8 atoms): 8 s (49 k-points) and 20 s (128 k-points) on 4 vCPUs (Intel Xeon).", "r²SCAN single point with band energies, 3 runs (8 atoms, 49 k-points): from 12 s (bands at 14 k-points) to 16 s (bands at 35 k-points) on 4 vCPUs (Intel Xeon), summing to 40 s.", "r²SCAN+SOC single point with band energies (8 atoms, 49 k-points, with a search for the band edges over many further k-points): 17 s on 16 vCPUs (Intel Xeon).", "Together these used 9.1 vCPU-minutes."]}}